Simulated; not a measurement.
{"formula": "SrIrPd2Al4", "space_group": "R-3m", "property": "plasma frequency and Fermi velocity", "method": {"name": "r²SCAN", "program": "The DFT code and BoltzTraP2 26.3.1", "known_error": "In our tests on 28 metals, its plasma frequencies missed the measured ones by 13% in the median and were mostly too high, most of all in the magnets Fe and FeSn, at 1.7 and 2.6 times the measured."}, "notes": ["BoltzTraP2 interpolated the bands from 169 irreducible k-points. The sums over the Fermi surface are at 300 K, without spin–orbit coupling. The plasma frequency is Drude's, unscreened. All electrons are taken to have one mean free path λ, which isn't calculated. Correlations that make electrons heavier are left out."], "values": {"plasma_frequency_eV": 4.48, "rms_fermi_velocity_1e5_m_per_s": 5.47, "resistivity_times_mean_free_path_1e-16_ohm_m2": 15.8, "lowest_plasma_frequency_eV": 2.78, "highest_plasma_frequency_eV": 5.12, "resistivity_times_mean_free_path_along_best_axis_1e-16_ohm_m2": 13.0, "resistivity_times_mean_free_path_along_worst_axis_1e-16_ohm_m2": 27.5}, "structure": {"cell": {"a": 4.247, "c": 28.824}, "sites": [["Sr", "3a", 0, 0, 0], ["Ir", "3b", 0, 0, 0.5], ["Pd", "6c", 0, 0, 0.2287], ["Al", "6c", 0, 0, 0.1375], ["Al", "6c", 0, 0, 0.4118]], "relaxed_in": "r²SCAN", "starting_structure": "a calculated one from the Alexandria database"}, "ground_state": {"method": "r²SCAN", "program": "dft", "energy_above_hull_meV_per_atom": 77, "magnetic_order": "none"}, "notes_on_the_results": {"notes": ["The plasma frequency is 5.12 eV in the ab plane and 2.78 along c, with a root mean square of 4.48. On their own k-mesh, these sums have 0.48 states per eV and atom at the Fermi level.", "The resistivity times λ is 13.0 × 10⁻¹⁶ Ω m² in the ab plane and 27.5 along c, with a harmonic mean of 15.8."]}, "run_times": {"this_property": ["r²SCAN single point with band energies (8 atoms, 392 k-points, bands at 66 k-points): 13 s on 4 vCPUs (AMD EPYC).", "r²SCAN single point with band energies, 2 runs (8 atoms, 392 k-points): 10 s (bands at 169 k-points) and 12 s (bands at 320 k-points) on 16 vCPUs (AMD EPYC).", "BoltzTraP2, band interpolation and Boltzmann transport, 2 runs (8 atoms, 5 bands): 8 s (66 irreducible k-points) and 8 s (169 irreducible k-points) on 4 vCPUs (Intel Xeon).", "Together these used 7.8 vCPU-minutes."]}}